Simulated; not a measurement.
{"formula": "W6Co6C", "space_group": "Fd-3m", "property": "plasma frequency and Fermi velocity", "method": {"name": "r²SCAN", "program": "The DFT code and BoltzTraP2 26.3.1", "known_error": "In our tests on 28 metals, its plasma frequencies missed the measured ones by 13% in the median and were mostly too high, most of all in the magnets Fe and FeSn, at 1.7 and 2.6 times the measured."}, "notes": ["BoltzTraP2 interpolated the bands from 1059 irreducible k-points. The sums over the Fermi surface are at 300 K, without spin–orbit coupling. The plasma frequency is Drude's, unscreened. All electrons are taken to have one mean free path λ, which isn't calculated. Correlations that make electrons heavier are left out.", "These are the figures of the magnetic order that is given, and can change much with that order.", "The remaining notes are on the crystal's structure and ground state.", "r²SCAN puts the magnetic metals Cr, Fe and Co too low in energy beside many of their compounds, so one that has been made can seem unstable, most of all where that element is among its competing phases.", "r²SCAN can give a metal moments that are too large, or that the real one lacks, and can choose the wrong order."], "values": {"plasma_frequency_eV": 2.51, "rms_fermi_velocity_1e5_m_per_s": 2.0, "resistivity_times_mean_free_path_1e-16_ohm_m2": 17.4, "spin_polarisation_of_current_percent": 12}, "structure": {"origin_choice": 2, "cell": {"a": 10.887}, "sites": [["W", "48f", 0.4278, 0.125, 0.125], ["Co", "16c", 0, 0, 0], ["Co", "32e", 0.2051, 0.2051, 0.2051], ["C", "8b", 0.375, 0.375, 0.375]], "relaxed_in": "r²SCAN", "starting_structure": "a calculated one from the Open Quantum Materials Database"}, "ground_state": {"method": "r²SCAN", "program": "dft", "energy_above_hull_meV_per_atom": 40, "magnetic_order": "ferromagnetic"}, "notes_on_the_results": {"notes": ["The mean plasma frequency is 1.88 eV for the majority spin and 1.66 eV for the minority spin, which add in squares. In these sums the two spins have 0.27 and 0.47 states per eV and atom, with root-mean-square velocities of 2.48 and 1.67 × 10⁵ m/s. With one relaxation time, the current's spin polarisation is 12%, in favour of the majority spin."]}, "run_times": {"this_property": ["r²SCAN single point with band energies, 21 runs (26 atoms, 7×7×7 k-mesh, spin-polarised): from 31 s (bands at 35 k-points) to 2.7 min (bands at 212 k-points) on 16 vCPUs (AMD EPYC), summing to 30 min.", "BoltzTraP2, band interpolation and Boltzmann transport, 6 runs (26 atoms): from 11 s (29 bands, 16 irreducible k-points) to 61 s (30 bands, 1,059 irreducible k-points) on 4 vCPUs (AMD EPYC), summing to 2.2 min.", "Together these used 8.3 vCPU-hours."]}}